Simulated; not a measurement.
{"formula": "Y6MgIn", "space_group": "P4/mmm", "property": "electric field gradients and quadrupole couplings", "method": {"name": "r²SCAN", "program": "dft", "known_error": "In our tests on 74 crystals, none a known magnet or with a U, 83 quadrupole couplings lay typically 10% from the measured ones, but small ones can be far off, and in four salts with nearly degenerate d orbitals Fe's Mössbauer splittings were mostly 1.6 to 3 times too large."}, "notes": ["The gradients are for atoms at rest. Vzz is the tensor's principal value of largest size. A coupling is the size of eQVzz/h, for the isotope's tabulated quadrupole moment Q (Stone, IAEA, INDC(NDS)-0833, 2021). A site's number counts its element's sites in the structure's order.", "Spin–orbit coupling is left out, which can move the gradients at and beside In. In our tests it moved some heavy elements' by next to nothing, and Bi's in Bi₂Se₃ by over half.", "The gradients are those of the magnetic state, whose order, uneven filling of the orbitals or slight distortion can give a site a gradient or an asymmetry that the structure's symmetry forbids. Where it makes a site's atoms differ, the largest is given. An NQR line leaves out the hyperfine field of that order, which would split it."], "caution": "Some of these results are doubtful; see the notes after them.", "values": {"sites": {"Y1": {"Vzz_1e21_V_per_m2": 1.55, "asymmetry": 0.0}, "Y2": {"Vzz_1e21_V_per_m2": 1.09, "asymmetry": 0.0}, "Y3": {"Vzz_1e21_V_per_m2": 1.28, "asymmetry": 0.42}, "Mg": {"Vzz_1e21_V_per_m2": -0.3, "asymmetry": 0.0, "isotope": "25Mg", "quadrupole_coupling_size_MHz": 1.46, "highest_NQR_line_MHz": 0.437}, "In": {"Vzz_1e21_V_per_m2": 0.86, "asymmetry": 0.0, "Vzz_axis": "along c", "isotope": "115In", "quadrupole_coupling_size_MHz": 16.0, "highest_NQR_line_MHz": 2.66}}}, "structure": {"cell": {"a": 4.908, "c": 9.928}, "sites": [["Y", "1a", 0, 0, 0], ["Y", "1b", 0, 0, 0.5], ["Y", "4i", 0, 0.5, 0.2548], ["Mg", "1c", 0.5, 0.5, 0], ["In", "1d", 0.5, 0.5, 0.5]], "relaxed_in": "r²SCAN", "starting_structure": "a calculated one from the Alexandria database"}, "ground_state": {"method": "r²SCAN", "program": "dft", "energy_above_hull_meV_per_atom": 61, "magnetic_order": "ferromagnetic", "kind_of_order_is_decided_in_this_method": false}, "notes_on_the_results": {"notes": ["By Löwdin's projections, In's p orbital along the axis of Vzz holds 0.94 electrons, and the two across it 0.94 each on average. These counts move charge from anions to cations, so they compare only between sites with like neighbours, and to about 0.03 electron. In our tests an imbalance of under 0.2 electron followed the gradient poorly.", "At Y1, Y2, Y3 and Mg, a coarser mesh of k-points may change the gradient by up to a quarter, or by 0.04 × 10²¹ V/m² where it is small.", "The remaining notes are on the crystal's structure and ground state.", "The magnetic order is undecided, since the lowest states are too close to rank with confidence. DFT often gives a metal weak moments that the real one lacks, so this one's may not be real."]}, "run_times": {"this_property": ["r²SCAN single point with electric field gradients, 2 runs (8 atoms, spin-polarised): 40 s (810 k-points) and 63 s (1,690 k-points) on 16 vCPUs (AMD EPYC).", "r²SCAN single point (8 atoms, 384 k-points, spin-polarised): 79 s on 4 vCPUs (AMD EPYC).", "Together these used 33 vCPU-minutes."]}}